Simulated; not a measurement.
{"material": "Pb(111) on TiSi₂(010) (C49 structure)", "family": "metal films on silicides and a germanide", "design": {"metal": "Pb(111)", "substrate": "C49-TiSi2(010)"}, "interface": "Pb(111) on TiSi₂(010) (C49 structure)", "metal_structure": "fcc", "model": "A clean film on a clean face, at 0 K. It is strained to a common cell with at least six of its atoms to a layer, and never to a smaller one or a multiple of that, even where the two lattices match, so it usually meets the face at many different sites. The work of adhesion is the work to part them, or twice the metal's surface energy if that is less. The contact angle follows from it by the Young–Dupré equation.", "method": "r²SCAN+rVV10 with PAW at 450 eV, in the DFT code. The learned potential PET-MAD searched for the face's reconstruction and the film's placing, and DFT relaxed the lowest that it found, with the ceramic's lower half held and the film's outer layers rigid. There is no dipole correction. Each material's crystal and surface energy, and an insulator's band edges, were calculated once beforehand, and aren't among this design's timed runs.", "check_against_measurements": {"summary": "No measurement of wetting was found for these crystals, so the values are unchecked. On insulating oxides and halides, the same method's changes were 0.73 J/m² off, against 0.84 for predicting none.", "properties": {}}, "work_of_adhesion_J_per_m2": 0.93, "work_to_part_J_per_m2": 1.14, "work_to_part_before_sides_relax_J_per_m2": 1.3, "work_to_part_by_PET_MAD_J_per_m2": 1.0, "given_back_as_sides_relax_J_per_m2": {"film": 0.11, "ceramic": 0.05}, "contact_angle_degrees": 0, "metal_surface_energy_J_per_m2": 0.47, "ceramic_surface_energy_mean_of_both_faces_J_per_m2": 2.02, "first_layer_above_highest_ceramic_atom_angstrom": 2.33, "first_layer_to_nearest_ceramic_atom": {"Pb–Si": {"least_angstrom": 2.8, "mean_angstrom": 2.95, "film_atoms": 12, "film_atoms_near_the_least": 10, "near_means_within_angstrom": 0.35}, "Pb–Ti": {"least_angstrom": 3.1, "mean_angstrom": 3.37, "film_atoms": 12, "film_atoms_near_the_least": 7, "near_means_within_angstrom": 0.35}}, "in_the_top_angstrom_of_a_cell_of_the_bare_face": "1 Si and 1 Ti", "area_angstrom2": 125.4, "film_principal_strains": [0.0415, -0.0555], "angle_as_laid_between_film_shortest_in_plane_bond_and_face_shortest_repeat_degrees": 14.2, "k_mesh": [3, 2, 1], "crystals": ["TiSi₂ is indexed in Cmcm, with a = 3.521 Å, b = 13.469 Å, c = 3.562 Å, as DFT relaxed it. It started from the Materials Project's entry mp-1077503, which PET-MAD relaxed first."], "structure_relaxed_by_PET_MAD": {"cell_angstrom": [[7.043, 7.125, 0.0], [-7.043, 10.687, 0.0], [0.0, 0.0, 34.181]], "elements": ["Si", "Si", "Si", "Si", "Si", "Si", "Si", "Si", "Si", "Si", "Ti", "Ti", "Ti", "Ti", "Ti", "Ti", "Ti", "Ti", "Ti", "Ti", "Si", "Si", "Si", "Si", "Si", "Si", "Si", "Si", "Si", "Si", "Si", "Si", "Si", "Si", "Si", "Si", "Si", "Si", "Si", "Si", "Ti", "Ti", "Ti", "Ti", "Ti", "Ti", "Ti", "Ti", "Ti", "Ti", "Si", "Si", "Si", "Si", "Si", "Si", "Si", "Si", "Si", "Si", "Si", "Si", "Si", "Si", "Si", "Si", "Si", "Si", "Si", "Si", "Ti", "Ti", "Ti", "Ti", "Ti", "Ti", "Ti", "Ti", "Ti", "Ti", "Si", "Si", "Si", "Si", "Si", "Si", "Si", "Si", "Si", "Si", "Si", "Si", "Si", "Si", "Si", "Si", "Si", "Si", "Si", "Si", "Ti", "Ti", "Ti", "Ti", "Ti", "Ti", "Ti", "Ti", "Ti", "Ti", "Si", "Si", "Si", "Si", "Si", "Si", "Si", "Si", "Si", "Si", "Pb", "Pb", "Pb", "Pb", "Pb", "Pb", "Pb", "Pb", "Pb", "Pb", "Pb", "Pb", "Pb", "Pb", "Pb", "Pb", "Pb", "Pb", "Pb", "Pb", "Pb", "Pb", "Pb", "Pb", "Pb", "Pb", "Pb", "Pb", "Pb", "Pb", "Pb", "Pb", "Pb", "Pb", "Pb", "Pb", "Pb", "Pb", "Pb", "Pb", "Pb", "Pb", "Pb", "Pb", "Pb", "Pb", "Pb", "Pb"], "positions_angstrom": [[-3.527, 8.01, 5.5], [-3.527, 11.573, 5.5], [-0.005, 0.886, 5.5], [-0.005, 4.448, 5.5], [-0.005, 8.01, 5.5], [-0.005, 11.573, 5.5], [-0.005, 15.135, 5.5], [3.516, 4.448, 5.5], [3.516, 8.01, 5.5], [3.516, 11.573, 5.5], [-1.765, 9.792, 5.985], [-1.765, 13.354, 5.985], [1.756, 2.667, 5.985], [1.756, 6.23, 5.985], [1.756, 9.792, 5.985], [1.756, 13.354, 5.985], [-5.286, 9.792, 5.985], [5.278, 6.23, 5.985], [5.278, 9.792, 5.985], [-1.765, 6.23, 5.985], [-1.764, 8.013, 7.952], [-1.764, 11.575, 7.952], [-5.285, 11.575, 7.952], [1.758, 4.451, 7.952], [1.758, 8.013, 7.952], [1.758, 11.575, 7.952], [1.758, 15.138, 7.952], [-1.764, 15.138, 7.952], [5.279, 8.013, 7.952], [-1.764, 4.451, 7.952], [-3.524, 9.795, 7.958], [-3.524, 13.357, 7.958], [-0.003, 2.67, 7.958], [-0.003, 6.232, 7.958], [-0.003, 9.795, 7.958], [-0.003, 13.357, 7.958], [-0.003, 16.919, 7.958], [3.519, 6.232, 7.958], [3.519, 9.795, 7.958], [-3.524, 6.232, 7.958], [-3.522, 8.015, 9.954], [-3.522, 11.577, 9.954], [-0.001, 0.89, 9.954], [-0.001, 4.452, 9.954], [-0.001, 8.015, 9.954], [-0.001, 11.577, 9.954], [-0.001, 15.139, 9.954], [3.52, 4.452, 9.954], [3.52, 8.015, 9.954], [3.52, 11.577, 9.954], [-1.761, 9.797, 10.545], [-1.761, 13.359, 10.545], [1.761, 2.672, 10.545], [1.761, 6.234, 10.545], [1.761, 9.797, 10.545], [1.761, 13.359, 10.545], [-5.282, 9.797, 10.545], [5.282, 6.234, 10.545], [-1.761, 2.672, 10.545], [-1.761, 6.234, 10.545], [-1.755, 8.011, 12.132], [-1.756, 11.576, 12.13], [-5.282, 11.577, 12.131], [1.759, 4.456, 12.133], [1.764, 8.014, 12.132], [1.767, 11.575, 12.133], [-5.279, 8.012, 12.129], [-1.759, 15.141, 12.129], [5.281, 8.016, 12.133], [-1.76, 4.453, 12.134], [-3.518, 9.786, 12.725], [-3.519, 13.366, 12.723], [-0.002, 2.677, 12.732], [0.003, 6.234, 12.753], [0.008, 9.788, 12.733], [0.008, 13.359, 12.731], [-0.001, 16.918, 12.731], [3.521, 6.238, 12.741], [3.525, 9.795, 12.752], [-3.513, 6.23, 12.739], [-3.522, 8.014, 14.731], [-3.518, 11.58, 14.681], [0.002, 0.896, 14.708], [0.003, 4.454, 14.746], [0.002, 8.019, 14.749], [0.005, 11.574, 14.71], [0.005, 15.14, 14.725], [3.529, 4.456, 14.724], [3.524, 8.014, 14.749], [3.528, 11.582, 14.75], [-1.759, 9.793, 14.729], [-1.759, 13.365, 14.725], [1.763, 2.68, 14.726], [1.766, 6.239, 14.769], [1.762, 9.797, 14.763], [1.762, 13.358, 14.745], [-5.28, 9.792, 14.726], [5.289, 6.236, 14.745], [5.288, 9.8, 14.764], [-1.762, 6.235, 14.772], [-1.778, 8.031, 16.735], [-1.761, 11.573, 16.662], [-5.278, 11.582, 16.656], [1.783, 4.438, 16.724], [1.745, 8.033, 16.77], [1.753, 11.585, 16.724], [1.768, 15.112, 16.727], [-1.763, 15.154, 16.722], [5.301, 8.006, 16.727], [-1.739, 4.434, 16.763], [-3.539, 9.844, 17.232], [-3.506, 13.313, 17.256], [0.064, 2.624, 17.451], [0.004, 6.228, 17.28], [-0.044, 9.846, 17.414], [-0.036, 13.35, 17.254], [0.042, 16.924, 17.265], [3.52, 6.242, 17.318], [3.528, 9.796, 17.268], [-3.508, 6.22, 17.402], [0.555, 22.345, 19.745], [1.826, 18.983, 19.711], [3.291, 15.64, 19.727], [-2.718, 23.16, 20.058], [-1.733, 19.987, 19.738], [-0.688, 16.714, 19.995], [0.778, 13.638, 19.964], [-5.232, 21.018, 19.731], [2.858, 24.93, 19.999], [3.896, 21.721, 19.787], [5.358, 18.456, 19.736], [-0.425, 25.725, 19.719], [1.022, 24.561, 22.866], [2.202, 21.305, 22.844], [3.384, 18.031, 22.644], [-2.47, 25.472, 22.896], [-1.294, 22.173, 22.974], [-0.111, 18.931, 22.729], [1.04, 15.682, 22.878], [-4.854, 23.095, 22.866], [-3.68, 19.826, 22.882], [-2.49, 16.582, 22.947], [5.679, 20.438, 22.773], [-0.165, 27.863, 22.719], [1.299, 26.725, 25.821], [2.473, 23.46, 25.821], [3.647, 20.194, 25.821], [4.821, 16.929, 25.821], [-1.048, 24.35, 25.821], [0.126, 21.085, 25.821], [1.299, 17.819, 25.821], [2.473, 14.554, 25.821], [-3.396, 21.975, 25.821], [-2.222, 18.71, 25.821], [-1.048, 15.444, 25.821], [0.126, 12.179, 25.821], [0.517, 22.965, 28.682], [1.691, 19.699, 28.682], [2.864, 16.434, 28.682], [-3.005, 23.855, 28.682], [-1.831, 20.59, 28.682], [-0.657, 17.324, 28.682], [0.517, 14.059, 28.682], [-5.352, 21.48, 28.682], [2.864, 25.34, 28.682], [4.038, 22.074, 28.682], [5.212, 18.809, 28.682], [-0.657, 26.23, 28.682]]}, "structure_relaxed_by_DFT": {"cell_angstrom": [[7.043, 7.125, 0.0], [-7.043, 10.687, 0.0], [0.0, 0.0, 34.181]], "elements": ["Si", "Si", "Si", "Si", "Si", "Si", "Si", "Si", "Si", "Si", "Ti", "Ti", "Ti", "Ti", "Ti", "Ti", "Ti", "Ti", "Ti", "Ti", "Si", "Si", "Si", "Si", "Si", "Si", "Si", "Si", "Si", "Si", "Si", "Si", "Si", "Si", "Si", "Si", "Si", "Si", "Si", "Si", "Ti", "Ti", "Ti", "Ti", "Ti", "Ti", "Ti", "Ti", "Ti", "Ti", "Si", "Si", "Si", "Si", "Si", "Si", "Si", "Si", "Si", "Si", "Si", "Si", "Si", "Si", "Si", "Si", "Si", "Si", "Si", "Si", "Ti", "Ti", "Ti", "Ti", "Ti", "Ti", "Ti", "Ti", "Ti", "Ti", "Si", "Si", "Si", "Si", "Si", "Si", "Si", "Si", "Si", "Si", "Si", "Si", "Si", "Si", "Si", "Si", "Si", "Si", "Si", "Si", "Ti", "Ti", "Ti", "Ti", "Ti", "Ti", "Ti", "Ti", "Ti", "Ti", "Si", "Si", "Si", "Si", "Si", "Si", "Si", "Si", "Si", "Si", "Pb", "Pb", "Pb", "Pb", "Pb", "Pb", "Pb", "Pb", "Pb", "Pb", "Pb", "Pb", "Pb", "Pb", "Pb", "Pb", "Pb", "Pb", "Pb", "Pb", "Pb", "Pb", "Pb", "Pb", "Pb", "Pb", "Pb", "Pb", "Pb", "Pb", "Pb", "Pb", "Pb", "Pb", "Pb", "Pb", "Pb", "Pb", "Pb", "Pb", "Pb", "Pb", "Pb", "Pb", "Pb", "Pb", "Pb", "Pb"], "positions_angstrom": [[-3.527, 8.01, 5.5], [-3.527, 11.573, 5.5], [-0.005, 0.886, 5.5], [-0.005, 4.448, 5.5], [-0.005, 8.01, 5.5], [-0.005, 11.573, 5.5], [-0.005, 15.135, 5.5], [3.516, 4.448, 5.5], [3.516, 8.01, 5.5], [3.516, 11.573, 5.5], [-1.765, 9.792, 5.985], [-1.765, 13.354, 5.985], [1.756, 2.667, 5.985], [1.756, 6.23, 5.985], [1.756, 9.792, 5.985], [1.756, 13.354, 5.985], [-5.286, 9.792, 5.985], [5.278, 6.23, 5.985], [5.278, 9.792, 5.985], [-1.765, 6.23, 5.985], [-1.764, 8.013, 7.952], [-1.764, 11.575, 7.952], [-5.285, 11.575, 7.952], [1.758, 4.451, 7.952], [1.758, 8.013, 7.952], [1.758, 11.575, 7.952], [1.758, 15.138, 7.952], [-1.764, 15.138, 7.952], [5.279, 8.013, 7.952], [-1.764, 4.451, 7.952], [-3.524, 9.795, 7.958], [-3.524, 13.357, 7.958], [-0.003, 2.67, 7.958], [-0.003, 6.232, 7.958], [-0.003, 9.795, 7.958], [-0.003, 13.357, 7.958], [-0.003, 16.919, 7.958], [3.519, 6.232, 7.958], [3.519, 9.795, 7.958], [-3.524, 6.232, 7.958], [-3.522, 8.015, 9.954], [-3.522, 11.577, 9.954], [-0.001, 0.89, 9.954], [-0.001, 4.452, 9.954], [-0.001, 8.015, 9.954], [-0.001, 11.577, 9.954], [-0.001, 15.139, 9.954], [3.52, 4.452, 9.954], [3.52, 8.015, 9.954], [3.52, 11.577, 9.954], [-1.761, 9.797, 10.545], [-1.761, 13.359, 10.545], [1.761, 2.672, 10.545], [1.761, 6.234, 10.545], [1.761, 9.797, 10.545], [1.761, 13.359, 10.545], [-5.282, 9.797, 10.545], [5.282, 6.234, 10.545], [-1.761, 2.672, 10.545], [-1.761, 6.234, 10.545], [-1.76, 8.013, 12.135], [-1.761, 11.577, 12.136], [-5.284, 11.579, 12.135], [1.758, 4.456, 12.136], [1.762, 8.014, 12.139], [1.762, 11.576, 12.136], [-5.282, 8.014, 12.134], [-1.762, 15.142, 12.133], [5.279, 8.017, 12.136], [-1.762, 4.453, 12.14], [-3.522, 9.79, 12.69], [-3.523, 13.367, 12.69], [-0.004, 2.676, 12.7], [-0.0, 6.234, 12.717], [0.002, 9.79, 12.7], [-0.0, 13.36, 12.695], [-0.003, 16.922, 12.695], [3.519, 6.237, 12.708], [3.521, 9.796, 12.713], [-3.52, 6.231, 12.703], [-3.527, 8.015, 14.723], [-3.522, 11.578, 14.689], [-0.004, 0.897, 14.716], [-0.002, 4.452, 14.747], [-0.001, 8.017, 14.746], [0.002, 11.572, 14.713], [0.0, 15.14, 14.712], [3.526, 4.453, 14.729], [3.521, 8.013, 14.741], [3.52, 11.58, 14.737], [-1.762, 9.79, 14.715], [-1.761, 13.363, 14.712], [1.762, 2.679, 14.72], [1.763, 6.233, 14.743], [1.758, 9.795, 14.748], [1.756, 13.357, 14.724], [-5.284, 9.792, 14.705], [5.287, 6.234, 14.727], [5.282, 9.798, 14.75], [-1.765, 6.233, 14.741], [-1.776, 8.029, 16.7], [-1.773, 11.579, 16.63], [-5.273, 11.575, 16.633], [1.777, 4.442, 16.7], [1.754, 8.024, 16.712], [1.749, 11.58, 16.686], [1.753, 15.128, 16.669], [-1.755, 15.158, 16.678], [5.299, 8.008, 16.702], [-1.764, 4.448, 16.703], [-3.535, 9.833, 17.236], [-3.505, 13.316, 17.293], [0.055, 2.627, 17.446], [-0.004, 6.227, 17.307], [-0.055, 9.854, 17.418], [-0.034, 13.349, 17.241], [0.039, 16.933, 17.24], [3.519, 6.24, 17.277], [3.521, 9.798, 17.301], [-3.532, 6.236, 17.296], [0.517, 22.379, 19.682], [1.808, 18.939, 19.722], [3.298, 15.699, 19.724], [-2.811, 23.169, 19.916], [-1.745, 20.028, 19.71], [-0.85, 16.76, 19.892], [0.831, 13.704, 19.896], [-5.348, 21.072, 19.686], [2.716, 25.108, 19.891], [3.747, 21.847, 19.747], [5.236, 18.708, 19.756], [-0.522, 25.794, 19.667], [0.896, 24.72, 22.824], [2.164, 21.451, 22.76], [3.333, 18.118, 22.642], [-2.478, 25.525, 22.756], [-1.247, 22.162, 22.722], [-0.03, 18.924, 22.54], [1.006, 15.688, 22.701], [-4.857, 23.126, 22.777], [-3.755, 19.896, 22.824], [-2.499, 16.672, 22.83], [5.601, 20.531, 22.654], [-0.295, 28.038, 22.602], [1.344, 26.657, 25.596], [2.518, 23.391, 25.596], [3.692, 20.126, 25.596], [4.865, 16.86, 25.596], [-1.004, 24.282, 25.596], [0.17, 21.016, 25.596], [1.344, 17.751, 25.596], [2.518, 14.485, 25.596], [-3.351, 21.907, 25.596], [-2.178, 18.641, 25.596], [-1.004, 15.376, 25.596], [0.17, 12.11, 25.596], [0.561, 22.896, 28.456], [1.735, 19.631, 28.456], [2.909, 16.365, 28.456], [-2.96, 23.787, 28.456], [-1.786, 20.522, 28.456], [-0.612, 17.256, 28.456], [0.561, 13.99, 28.456], [-5.308, 21.412, 28.456], [2.909, 25.271, 28.456], [4.083, 22.006, 28.456], [5.256, 18.74, 28.456], [-0.612, 26.162, 28.456]]}, "work_of_adhesion_is_capped": "The calculated work to part is larger than the metal's own work of cohesion, so the work of adhesion is the latter. The work to part is the interface's, and a margin of under about 0.1 J/m² doesn't settle which would break first.", "notes_on_the_results": {"warnings": ["The ceramic's top, from which the height is taken, is at its highest Si, and 0.26 Å above the bare face's. Of the atoms in its outer 1 Å, 6 of 10 Si have risen by 0.11 to 0.26 Å. The rest have kept their heights within 0.1 Å."]}, "run_times": ["search of a film's placings with PET-MAD (168 atoms): 80 s on 16 vCPUs (AMD EPYC).", "r²SCAN+rVV10 relaxation of a slab, 5 runs (48 to 168 atoms): 108 to 368 s each on 16 vCPUs (AMD EPYC, Intel Xeon)."]}